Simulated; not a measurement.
{"formula": "As2Se3", "space_group": "Pnma", "property": "point defect", "of": {"defect": "Br on Se's site", "site": ["Se", "4c", 0.3675, 0.25, 0.5557]}, "method": {"name": "HSE06 supercell at one k-point, with the atoms held where r²SCAN+rVV10 left them after a search in PBEsol, and corrected for its size", "program": "VASP 6.6.1, with our DFT code for the band gap and the permittivities, and pydefect 0.10.1 for the correction", "known_error": "Twenty donors' levels were 0.13 eV from measured ones on average, but the eight deeper than 0.1 eV were 0.3 off and the worst 1.2."}, "notes": ["Only the nearest neighbours are listed, so longer bonds may be left out."], "caution": "Some of these results are doubtful; see the notes after them.", "structure": {"cell": {"a": 11.735, "b": 3.711, "c": 11.447}, "sites": [["As", "4c", 0.0521, 0.25, 0.1738], ["As", "4c", 0.3696, 0.25, 0.9599], ["Se", "4c", 0.0564, 0.25, 0.6239], ["Se", "4c", 0.2081, 0.25, 0.313], ["Se", "4c", 0.3675, 0.25, 0.5557]], "relaxed_in": "r²SCAN+rVV10", "starting_structure": "a calculated one from the Open Quantum Materials Database"}, "values": {"host_band_gap_eV": 1.28, "stable_charges": [1, -1], "further_charges_may_be_stable": true, "transition_levels": [{"charges": "+1/-1", "above_valence_band_eV": 1.18, "below_conduction_band_eV": 0.09}]}, "ground_state": {"method": "r²SCAN+rVV10", "program": "our DFT code", "energy_above_hull_meV_per_atom": 34, "magnetic_order": "none"}, "notes_on_the_results": {"notes": ["The perfect crystal gains by a distortion that a defect or a carrier set off in another calculation, so it is probably unstable at 0 K, and these numbers are for the undistorted form.", "Charges from +1 to −1 were calculated, in a supercell of 60 atoms whose images lie 11.1 Å apart. There, at one mean-value k-point, away from Γ, VASP relaxed ten defect structures with PBEsol, and then, with r²SCAN+rVV10, the best at each charge that the defect held. A relaxation stops, often at its first step in the second functional, once it is predicted to gain under 4 meV more in the first or 8 meV in the second, and that gain is counted. One that runs out of steps may have up to 50 meV left. The size correction (after Kumagai and Oba) uses a static permittivity of 10 to over 200 by axis. Of three sites it is on the one that is lowest at a charge of +1, by 0.17 and 0.30 eV in PBEsol. Its other charges were started only there, and on another site its levels may differ.", "VASP then ran HSE06 on three of the defect's structures and on the perfect cell, with the atoms held. Those are the states that were stable in r²SCAN or might become so, and the hybrid hasn't tested any other charge. The valence-band top is the perfect cell's highest level, moved by r²SCAN's step from its k-point to the true top, and the gap of 1.3 eV is HSE06's by our DFT code.", "As the Fermi level rises through the gap, the defect's charge goes from +1 to −1. (+1/−1) lies 1.18 eV above the valence-band top and 0.09 eV below the conduction-band bottom. It takes more than one electron at once, but there the charge 0 lies 0.09 eV higher by a hydrogen-like estimate, so near that a negative U isn't shown.", "Counting from the valence-band top, the study from r²SCAN+rVV10's energies, in the same gap, has (+1/−1) at 1.09 eV.", "At a charge of +1, it has 3 As at 2.82 to 3.38 Å and 1 Se at 3.33 Å, where Se had 3 As at 2.48 to 3.40 Å and 1 Se at 3.35 Å. At a charge of −1, it has 1 As at 2.47 Å, where Se had 2 As at 2.48 Å (of which 1 As is now 3.22 Å away), and one As atom has moved 0.8 Å away from the defect's site.", "The level (+1/−1) lies so near the conduction-band bottom that the charge −1 may not be stable.", "The remaining notes are on the crystal's structure and ground state.", "The crystal lies 34 meV per atom above another structure of this formula, a measured one (COD 9011471) in space group P2_1/c, whose strongest bonds, judged by their lengths, form layers.", "At its size, the gap in r²SCAN+rVV10 is typically 20 to 40% too narrow, by our tests, and can be under half the real one."]}, "run_times": {"this_property": ["Our DFT code, r²SCAN single point, 2 runs (20 atoms): 15 s (16 k-points) and 38 s (90 k-points) on 4 vCPUs (AMD EPYC).", "Our DFT code, r²SCAN single point with band energies, 3 runs (20 atoms, 48 k-points): from 15 s (bands at 15 k-points) to 61 s (bands at 89 k-points) on 16 vCPUs, summing to 93 s.", "Our DFT code, r²SCAN single point with band energies (20 atoms, 48 k-points, bands at 4 k-points): 29 s on 4 vCPUs (AMD EPYC).", "Our DFT code, HSE06 single point with band energies (20 atoms, 32 k-points, bands at 4 k-points): 4.0 min on 32 vCPUs (AMD EPYC).", "Our DFT code, r²SCAN DFPT Γ-point phonons, permittivity and Born charges with their ground state (20 atoms, 48 k-points, 400-point k-mesh for the field's response in a reduced basis): 48 min on 16 vCPUs (AMD EPYC).", "Our DFT code, r²SCAN DFPT permittivity and Born charges with their ground state (20 atoms, 180 k-points, further k-points of its own for the field's response): 6.8 min on 16 vCPUs (AMD EPYC).", "Our DFT code, r²SCAN DFPT Γ-point phonons with their ground state (20 atoms, 180 k-points): 4.2 min on 16 vCPUs (AMD EPYC).", "pydefect, finite-size charge corrections, 11 runs: 2 to 3 s each on 4 vCPUs (Intel Xeon), summing to 24 s.", "Its runs, timed or not, include those on the perfect crystal, and the semilocal search for the defect's structures."]}}